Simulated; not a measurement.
{"formula": "HgSe", "space_group": "F-43m", "property": "the optical frequencies, with the atoms that move in each", "method": {"name": "lattice dynamics at Γ, starting from the crystal as relaxed in RPBE", "program": "our DFT code", "run_in": "RPBE", "as_run": ["Our DFT code calculated the vibrations at Γ by perturbation theory in RPBE, for the relaxed crystal."], "in_general": "The harmonic frequencies at the zone centre of the primitive cell are calculated in the ground state's own method and magnetic order, for a metal or an insulator. They leave out the longitudinal shift, anharmonicity and the rest of the zone, so they can't show that a crystal is stable. Against 15 or more crystals' measurements, r²SCAN's and HSE06's highest frequency was typically 2 or 3% off, more if soft. Our DFT code gives the force constants, or VASP the forces on displaced atoms, from which our own scripts take them. The scripts impose the crystal's symmetry and the acoustic sum rule, and find the modes."}, "notes": ["Our DFT code calculated the vibrations at Γ by perturbation theory in RPBE, for the relaxed crystal."], "values": {"lowest_optical_vibration_at_Γ_in_cm⁻¹": 98, "highest_vibration_at_Γ_without_the_longitudinal_shift_in_cm⁻¹": 98}, "structure": {"cell": {"a": 6.354}, "sites": [["Hg", "4a", 0, 0, 0], ["Se", "4c", 0.25, 0.25, 0.25]], "relaxed_in": "RPBE", "starting_structure": "a measured one from the Crystallography Open Database"}, "notes_on_the_results": {"notes": ["Optical vibrations at Γ in cm⁻¹: 98 (×3). Its kinetic energy is 72% Se and 28% Hg.", "Each element's frequency in cm⁻¹, if one of its atoms moved in every primitive cell, all in step, with the other atoms held, as a root mean square over sites and directions: Hg 52 and Se 83. The root mean square of all the frequencies at Γ, with the three acoustic ones as zero, is 69 cm⁻¹."]}, "run_times": {"this_calculation": ["Our DFT code, RPBE DFPT Γ-point phonons with their ground state (2 atoms, 15×15×15 k-mesh): 30 s on 4 vCPUs (Intel Xeon)."]}}